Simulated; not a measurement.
{"formula": "Mg2Sn", "space_group": "Fm-3m", "property": "the electronic and static permittivities, Born charges and optical vibrations at Γ", "method": {"name": "the dielectric response, starting from the crystal as relaxed in PBE0", "program": "our DFT code", "as_run": ["Our DFT code calculated the response to a field and the vibrations at Γ by perturbation theory in PBE0, for the relaxed crystal."], "in_general": "Perturbation theory gives the electronic permittivity and, except in most magnets, the Born charges. Where it can't take the ground state's functional, another stands in. Harmonic vibrations give the ions' part. Against measurements, r²SCAN's electronic permittivity was typically 5% off (HSE06's 2%), at worst 31% high or 66% low, and the top frequency 3%. Across 120 crystals, r²SCAN's static permittivity was typically 4% off below 20, and 21% above. Our DFT code gives the electrons' response and force constants. A repeat uses VASP. Our own scripts take slopes where runs give only forces or Berry phases, impose symmetry and sum rules, find the modes, and apply Gonze and Lee's formulas."}, "notes": ["Our DFT code calculated the response to a field and the vibrations at Γ by perturbation theory in PBE0, for the relaxed crystal."], "caution": "Some of these results are doubtful; see the notes after them.", "values": {"electronic_permittivity": null, "static_permittivity": null, "refractive_index": null, "birefringence": null, "lowest_optical_vibration_at_Γ_in_cm⁻¹": null, "highest_vibration_at_Γ_without_the_longitudinal_shift_in_cm⁻¹": null, "highest_vibration_at_Γ_with_the_longitudinal_shift_in_cm⁻¹": null}, "structure": {"cell": {"a": 6.761}, "sites": [["Mg", "8c", 0.25, 0.25, 0.25], ["Sn", "4a", 0, 0, 0]], "relaxed_in": "PBE0", "starting_structure": "a measured one from the Crystallography Open Database"}, "notes_on_the_results": {"notes": ["This tool's values are printed only as calculated, and are too unsure to count as results. The response to a field didn't converge with the k-points of our usual mesh, nor with those of a finer one.", "Electronic permittivity ε∞, with the ions held: 13.85. Well below the gap and above the vibrations, the mean gives a refractive index of 3.721.", "Born charges in e, as means over directions: Mg +1.96, Sn −3.92.", "Static permittivity, with the ions free and the cell held: 21.6. The ions' part comes from the vibration at 191 cm⁻¹, whose kinetic energy is 71% Mg and 29% Sn.", "Optical vibrations at Γ, without the longitudinal shift, in cm⁻¹: 191* (×3), 225 (×3). Those marked * are infrared-active. The lowest one's kinetic energy is 71% Mg and 29% Sn, and the highest one's 100% Mg. With the field that a long polar wave brings, the highest frequency in any direction is 239 cm⁻¹, and that vibration's kinetic energy is 71% Mg and 29% Sn."], "on_the_method": {"caveats": ["This tool's values are printed only as calculated, and are too unsure to count as results."]}}, "run_times": {"this_calculation": ["Our DFT code, PBE0 DFPT Γ-point phonons with their ground state (3 atoms, 6×6×6 k-mesh): 40 s on 16 vCPUs (AMD EPYC).", "Our DFT code, PBE0 single point (3 atoms, 4×4×4 k-mesh): 7 s on 16 vCPUs (AMD EPYC).", "Our DFT code, PBE0 DFPT permittivity and Born charges with their ground state, 2 runs (3 atoms): 10 s (4×4×4 k-mesh) and 41 s (6×6×6 k-mesh) on 16 vCPUs (AMD EPYC).", "Our DFT code, r²SCAN DFPT permittivity and Born charges with their ground state, 2 runs (3 atoms, 6×6×6 k-mesh): 10 s and 41 s (10×10×10 non-uniform k-mesh for the field's response in a reduced basis) on 4 vCPUs (Intel Xeon).", "Together these used 30 vCPU-minutes."]}}